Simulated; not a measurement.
{"formula": "LiBH4", "space_group": "Pnma", "property": "relaxed structure and ground state", "method": {"name": "r²SCAN", "program": "dft", "in_general": "The crystal is relaxed with density functional theory in a plane-wave PAW code, using r²SCAN, a meta-GGA functional, with spin. DFT starts from a learned potential's guess (PET-MAD or PET-OMat) where that lies near the starting structure, and from the starting structure too where the guess goes far. A few collinear magnetic orders are tried wherever a moment survives, and the relaxation keeps the starting symmetry unless such an order lowers it. All this is at 0 K, for perfectly ordered crystals, without zero-point energy, spin–orbit coupling, a Hubbard U or long-range dispersion forces."}, "structure": {"cell": {"a": 7.189, "b": 4.369, "c": 6.548}, "sites": [["Li", "4c", 0.1563, 0.25, 0.1138], ["B", "4c", 0.3105, 0.25, 0.4257], ["H", "4c", 0.4038, 0.25, 0.2695], ["H", "4c", 0.4105, 0.25, 0.5757], ["H", "8d", 0.2099, 0.0258, 0.4243]], "relaxed_in": "r²SCAN", "starting_structure": "a calculated one from the Materials Project", "before_relaxation": {"space_group": "Pnma", "cell": {"a": 6.951, "b": 4.338, "c": 6.62}, "sites": [["Li", "4c", 0.1598, 0.25, 0.1091], ["B", "4c", 0.3035, 0.25, 0.4283], ["H", "4c", 0.3998, 0.25, 0.2741], ["H", "4c", 0.4082, 0.25, 0.5756], ["H", "8d", 0.199, 0.0253, 0.4274]]}}, "values": {"volume_Å3_per_atom": 8.57, "density_g_per_cm3": 0.7, "formation_energy_eV_per_atom": -0.374, "cohesive_energy_eV_per_atom": 3.23, "band_gap_eV": 7.61, "least_direct_gap_eV": 7.61, "magnetic_order": "none"}, "notes_on_the_results": {"notes": ["Relaxed LiBH₄: space group Pnma, 24 atoms in the primitive cell, 8.57 Å³ per atom, 0.70 g/cm³", "Neighbours: Li has 9 H at 1.97 to 2.29 Å. B has 4 H at 1.22 Å. H1 has 1 B at 1.22 Å and 2 Li at 1.97 and 2.05 Å. H2 has 1 B at 1.22 Å and 3 Li (1 at 2.16 and 2 at 2.25 Å). H3 has 1 B at 1.22 Å and 2 Li at 1.98 and 2.29 Å. The shortest Li–B distance is 2.32 Å and Li–Li 3.47 Å.", "Formation energy: −0.374 eV per atom, from bcc Li (space group Im-3m), α-rhombohedral B (space group R-3m) and H₂ molecules.", "Cohesive energy: 3.23 eV per atom, from free atoms. The elements' own are Li 1.58, B 6.19, H 2.34.", "Magnetism: no moments survive from a start with parallel spins.", "Band gap (r²SCAN): 7.61 eV, direct, at Γ."]}, "run_times": {"this_calculation": ["r²SCAN single point, 2 runs (24 atoms): 5 s (48 k-points, spin-polarised) and 10 s (200 k-points) on 4 vCPUs.", "r²SCAN relaxation (24 atoms, 48 k-points, 6 steps): 6 s on 16 vCPUs (AMD EPYC).", "r²SCAN single point with band energies, 2 runs (24 atoms, 48 k-points): 7 s (bands at 11 k-points) and 14 s (bands at 78 k-points) on 4 vCPUs (Intel Xeon).", "Together these used 4.0 vCPU-minutes."]}}